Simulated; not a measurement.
{"formula": "La3Ag4Si2", "space_group": "C2/m", "property": "electric field gradients and quadrupole couplings", "method": {"name": "r²SCAN", "program": "dft", "known_error": "In our tests on 74 crystals, 83 quadrupole couplings of various elements lay typically 10% from the measured ones, and within 25% four times in five, though small ones can be far off."}, "notes": ["The gradients are for atoms at rest. Vzz is the tensor's principal value of largest size. A coupling is the size of eQVzz/h, for the isotope's tabulated quadrupole moment Q (Stone, IAEA, INDC(NDS)-0833, 2021). A site's number counts its element's sites in the structure's order."], "caution": "Some of these results are doubtful; see the notes after them.", "structure": {"cell": {"a": 11.333, "b": 4.515, "c": 8.986, "beta": 109}, "sites": [["La", "2a", 0, 0, 0], ["La", "4i", 0.332, 0, 0.3411], ["Ag", "4i", 0.0546, 0, 0.3818], ["Ag", "4i", 0.2853, 0, 0.9375], ["Si", "4i", 0.3937, 0, 0.7226]], "relaxed_in": "r²SCAN", "starting_structure": "a calculated one from the Alexandria database"}, "values": {"sites": {"La1": {"Vzz_1e21_V_per_m2": 6.83, "asymmetry": 0.22, "Vzz_axis": "towards a neighbouring Ag", "isotope": "139La", "quadrupole_coupling_size_MHz": 34.0, "highest_NQR_line_MHz": 7.26}, "La2": {"Vzz_1e21_V_per_m2": 3.45, "asymmetry": 0.99, "isotope": "139La", "quadrupole_coupling_size_MHz": 17.2, "highest_NQR_line_MHz": 3.29}, "Ag1": {"Vzz_1e21_V_per_m2": 20.1, "asymmetry": 0.05}, "Ag2": {"Vzz_1e21_V_per_m2": 16.9, "asymmetry": 0.66}, "Si": {"Vzz_1e21_V_per_m2": 0.86, "asymmetry": 1.0}}}, "ground_state": {"method": "r²SCAN", "program": "dft", "energy_above_hull_meV_per_atom": 29, "magnetic_order": "none"}, "notes_on_the_results": {"notes": ["At Ag1, Ag2 and Si, a coarser mesh of k-points may change the gradient by up to a quarter, or by 0.04 × 10²¹ V/m² where it is small.", "Where the asymmetry is near 1, Vzz's sign and axis say little."]}, "run_times": {"this_property": ["r²SCAN single point with electric field gradients, 2 runs (9 atoms): 24 s (972 k-points) and 35 s (1,920 k-points) on 16 vCPUs (AMD EPYC)."]}}